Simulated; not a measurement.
{"formula": "LiInSi2O6", "space_group": "C2/c", "property": "orbital make-up of the electronic states", "method": {"name": "r²SCAN, with Löwdin's projections of the states", "program": "our DFT code", "known_error": "In our tests on 61 crystals, our DFT code and VASP agreed within 0.05 eV on a centre and 1 point on a share nine times in ten, but another choice of orbitals often changes a share by 10 to 60% of itself, and typically moves a centre by 0.1 eV, or by 0.3 for an early metal's d and 0.7 for a metal's p."}, "notes": ["Our DFT code projects the states on free atoms' orbitals, made orthogonal by Löwdin's method, and our own script averages over energy, so counts and shares are approximate.", "A shell's centre is the mean energy of the middle 80% of its filled states, over all its element's atoms, and its marks are the means around their 10% and 90% points. Its count includes its share of the bonds, so a formally empty shell has one too.", "What a shell has below the lowest energy that is counted, as in the 2s bands of N, O and F, is left out, so its count can be short.", "Energies are from the valence-band top, and states are counted down to −12 eV, or −17 for In 5s. A shell may have gaps between its marks, so its centre is a mean and needn't be a level. Weight in a distant band can pull a mark far out, and the centre too.", "The shares of the highest filled and the lowest empty state are means over any states that are degenerate with them. Those within 0.3 eV can differ, since a flatter band nearby can outweigh that state.", "These states are calculated without spin–orbit coupling, which would split In 5p.", "The remaining notes are on the crystal's structure and ground state.", "The gap in r²SCAN is typically 20 to 30% too narrow, by our tests."], "caution": "Some of these results are doubtful; see the notes after them.", "values": {"filled_shells": {"In 5s": {"electrons_per_atom": 0.5, "centre_eV": -5.15, "lower_mark_eV": -6.6, "upper_mark_eV": -2.5}, "In 5p": {"electrons_per_atom": 0.7, "centre_eV": -3.46, "lower_mark_eV": -5.3, "upper_mark_eV": -1.3}, "Si 3p": {"electrons_per_atom": 0.9, "centre_eV": -4.15, "lower_mark_eV": -6.5, "upper_mark_eV": -1.6}, "O 2p": {"electrons_per_atom": 5.1, "centre_eV": -2.32, "lower_mark_eV": -5.8, "upper_mark_eV": -0.4}}, "shares_within_0.3_eV_of_the_valence_band_top_percent": {"O 2p": 96, "Si 3p": 1, "the rest": 3}, "shares_within_0.3_eV_of_the_conduction_band_bottom_percent": {"In 5s": 32, "O 2p": 10, "Si 3p": 2, "In 5p": 1, "the rest": 56}, "shares_of_the_highest_filled_state_percent": {"O 2p": 97, "the rest": 2}, "shares_of_the_lowest_empty_state_percent": {"In 5s": 32, "O 2p": 7, "Si 3p": 1, "the rest": 60}}, "structure": {"cell": {"a": 9.813, "b": 9.103, "c": 5.392, "beta": 110.57}, "sites": [["Li", "4e", 0, 0.242, 0.25], ["In", "4e", 0, 0.8918, 0.25], ["Si", "8f", 0.1979, 0.4151, 0.7192], ["O", "8f", 0.1229, 0.083, 0.1641], ["O", "8f", 0.1267, 0.2569, 0.6304], ["O", "8f", 0.1466, 0.4805, 0.9554]], "relaxed_in": "r²SCAN", "starting_structure": "a measured one from the Crystallography Open Database"}, "ground_state": {"method": "r²SCAN", "program": "our DFT code", "energy_above_hull_meV_per_atom": 0, "magnetic_order": "none"}, "notes_on_the_results": {"notes": ["The rest of the states lies in shells that aren't named, such as most elements' outer s, or in no orbital, as between the atoms. At the conduction-band bottom it is so large that the named shells are a poor description. Most metals' empty p shells aren't projected on, so their neighbours' counts and shares take in part of that weight."]}, "run_times": {"this_property": ["Our DFT code, r²SCAN single point with density of states (20 atoms, 80 k-points, 891-point k-mesh for the density of states): 25 s on 16 vCPUs (AMD EPYC)."]}}